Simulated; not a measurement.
{"material": "amorphous SiO₂/largely crystalline HfO₂ with an oxide layer of 50% Ba and 50% V", "family": "dipole layers between amorphous silica and largely crystalline hafnia", "design": {"dopant": "Ba", "codopant": "V", "share": 50}, "added_cations_1e14_per_cm2": {"Ba": 3.63, "V": 3.63}, "method": "Learned potentials made this structure. NEP89 quenched the two films, and PET-MAD relaxed them, and then, with every mass set to 25 u, melted the middle of the stack at 5000 K, held it at 3200 K for 4.5 ps, cooled it to 1400 K in 9 ps and then to 100 K, and relaxed it. r²SCAN at 500 eV (PAW, Γ point, dipole correction) then relaxed it for up to 12 steps, towards 0.12 eV/Å. Atoms tagged 0 stayed where the potentials put them, and those tagged 2 moved as one body. The undoped stacks' and crystalline oxides' values were calculated beforehand in the DFT code, with the same PAW files. A threshold shift is the vacuum step of a blank, which is the same stack with a layer of HfO₂, less this stack's.", "check_against_measurements": "This method missed its check: for six elements, differences between mean shifts were 0.32 V off, where 0.25 was allowed and predicting no change gives 0.44. That supports a large change's direction, and not its size. The other quantities are unchecked. No measured shift was compared for Ba. No measured shift was compared for V.", "limits": "There is no silicon channel, gate metal or fixed charge, and the layer was put at the interface by hand. The potentials have no explicit long-range electrostatics. PET-MAD's energies favour large dipoles more than r²SCAN's do, so it probably exaggerates differences between layers. The slab's free faces can set its gap. The melt's height is fixed by an assumed volume for each oxide, which the added thickness mostly repeats.", "note": "This is one small glass. Its step scatters from glass to glass by 0.6 to 1.2 V, depending on the layer, so only the mean of many is a prediction. A state's shares are as the DFT code divides it among the atoms, and another division would give other shares.", "zero_of_the_shifts": "The blank only adds HfO₂ to HfO₂, which should shift nothing, yet its vacuum step lies 0.26 ± 0.05 V from that of the stack with no layer, for an unknown cause. So the zero of these shifts is unsure by about that much, and those from the blank were mostly more negative than the measured ones.", "threshold_shift_of_all_cells_V": {"mean": -0.621, "standard_error": 0.083, "cells": 127, "mean_from_the_stack_with_no_layer": -0.362}, "r2SCAN": {"vacuum_step_hafnia_less_silica_eV": -1.362, "slab_gap_eV": 1.897, "highest_filled_state_shares": {"O": 0.94, "Si": 0.04, "Hf": 0.0, "V": 0.0, "Ba": 0.02}, "lowest_empty_state_shares": {"O": 0.26, "Si": 0.0, "Hf": 0.03, "V": 0.71, "Ba": 0.0}, "threshold_shift_V": 0.096, "largest_force_left_eV_per_angstrom": 0.119, "dopants": {"Ba": {"effective_coordination_number": 5.48, "oxygen_bond_angstrom": 2.712, "share_of_its_oxygens_on_Si": 0.42, "share_of_its_oxygens_on_Hf": 0.42}, "V": {"effective_coordination_number": 3.86, "oxygen_bond_angstrom": 1.722, "share_of_its_oxygens_on_Si": 0.12, "share_of_its_oxygens_on_Hf": 0.62}}, "Si_O_Si_bridges": 44, "oxygens_on_one_Si": 7, "O_O_bonds": 0}, "structure_from_the_learned_potentials": {"cell_angstrom": [10.5, 10.5, 30.0], "elements": "O O Si O O O O O O Si Si O Si Si Si O O O Si O O O Si O O O Si Si O O Si O O O Si O Si O O Si O O O O O Si O Si O Si Si O O Si Si Si O O O O O Si O O O O Si Si O O O O Hf O O Hf Hf O O Hf O O O Hf O O O O O O O O O Hf O O O Hf Hf O O Hf O Hf O O Hf O Hf O Hf O O O Hf O Hf Hf O O O O O Hf Hf O Hf Hf Hf Hf O O O O O O Hf O O O O Hf O O V V O O O O O O O O O V Ba Ba Ba O O O Ba V O O", "tags": "0111101110000010111110111110000101101110001000100110001101101110110101012112212111112221121122221122211112222121211112222211211211111122112222221111111111111111111111", "positions_angstrom": [[4.499, 5.243, 8.113], [1.93, 2.649, 9.859], [7.918, 4.27, 14.837], [4.893, 9.167, 15.601], [5.426, 2.858, 11.82], [5.368, 9.921, 7.943], [9.013, 3.17, 15.062], [9.333, 0.701, 10.254], [10.101, 6.602, 10.474], [0.792, 3.009, 8.764], [7.914, 2.068, 6.489], [8.447, 5.785, 8.623], [2.76, 0.124, 5.749], [0.438, 2.083, 5.979], [8.686, 6.953, 9.727], [2.792, 8.955, 5.336], [1.832, 7.168, 11.89], [8.875, 8.556, 9.292], [0.291, 7.534, 11.622], [7.214, 7.668, 13.312], [0.175, 9.085, 11.139], [0.823, 3.657, 5.594], [4.872, 10.138, 10.771], [5.892, 0.703, 9.982], [8.112, 9.396, 11.629], [8.096, 2.947, 11.353], [1.637, 3.01, 11.417], [3.788, 9.513, 8.137], [1.086, 4.467, 8.045], [6.609, 2.054, 5.484], [2.963, 7.455, 6.166], [7.508, 6.95, 10.856], [4.731, 3.863, 5.859], [6.904, 3.904, 13.609], [4.542, 6.308, 9.318], [4.02, 1.155, 5.33], [2.701, 5.777, 11.893], [9.404, 0.266, 16.455], [5.582, 8.875, 11.518], [8.201, 5.135, 7.166], [9.337, 1.757, 5.736], [6.716, 5.608, 6.597], [0.191, 2.377, 11.866], [8.079, 3.522, 7.193], [2.84, 0.066, 7.368], [6.01, 0.874, 8.359], [3.622, 5.829, 10.517], [5.057, 2.26, 6.017], [9.622, 5.495, 6.395], [9.422, 2.232, 10.806], [6.94, 2.677, 12.486], [3.342, 8.028, 7.644], [1.396, 0.926, 5.289], [5.08, 5.308, 6.584], [4.332, 1.974, 12.617], [8.644, 7.24, 13.962], [7.493, 1.018, 7.68], [2.765, 2.479, 12.426], [8.632, 5.71, 14.46], [1.676, 6.366, 6.183], [5.503, 7.476, 9.229], [7.027, 8.21, 11.781], [9.878, 3.111, 9.523], [4.261, 6.503, 5.786], [3.659, 9.68, 9.765], [4.2, 0.454, 12.004], [0.707, 5.04, 6.533], [9.257, 9.614, 10.519], [0.707, 1.94, 7.561], [1.539, 4.613, 11.625], [5.08, 1.998, 7.63], [7.148, 1.244, 13.088], [9.016, 4.654, 23.172], [3.288, 0.326, 17.574], [5.909, 10.251, 20.753], [3.764, 2.067, 24.278], [7.264, 2.068, 24.28], [7.62, 4.64, 18.857], [5.513, 6.016, 24.653], [0.176, 7.072, 20.666], [3.44, 9.398, 19.792], [1.803, 5.691, 16.209], [1.883, 7.805, 21.383], [7.231, 8.812, 19.912], [0.26, 8.791, 22.896], [9.017, 3.212, 24.702], [3.764, 8.79, 22.893], [2.003, 4.099, 21.039], [8.699, 7.441, 20.591], [3.768, 6.068, 22.694], [5.201, 4.184, 18.248], [5.846, 7.579, 20.898], [7.258, 8.789, 22.895], [9.009, 9.903, 23.179], [7.262, 6.07, 22.694], [9.01, 0.768, 24.652], [8.841, 6.252, 17.093], [7.234, 5.832, 20.523], [5.512, 9.906, 23.182], [7.269, 3.54, 22.886], [2.013, 3.209, 24.696], [1.993, 9.38, 18.206], [2.125, 2.39, 15.947], [1.975, 6.081, 18.025], [3.502, 2.065, 19.56], [0.265, 6.07, 22.693], [5.517, 4.656, 23.171], [5.513, 0.771, 24.659], [0.261, 7.313, 24.282], [7.014, 7.025, 18.813], [3.763, 7.314, 24.282], [6.169, 2.197, 19.792], [9.008, 8.458, 24.707], [5.543, 4.722, 21.023], [9.448, 1.335, 18.205], [7.943, 0.112, 18.922], [3.837, 4.085, 19.972], [0.263, 2.067, 24.276], [2.012, 6.014, 24.649], [3.767, 3.538, 22.884], [2.013, 0.768, 24.649], [0.26, 0.819, 22.693], [9.946, 7.309, 12.995], [7.674, 1.132, 20.747], [7.259, 7.314, 24.283], [3.409, 5.447, 13.251], [0.122, 3.738, 20.298], [2.012, 9.901, 23.177], [2.138, 2.166, 17.836], [3.79, 7.647, 20.856], [5.875, 6.857, 16.582], [1.144, 9.139, 16.308], [5.464, 1.668, 17.43], [0.294, 2.949, 18.415], [3.77, 0.819, 22.695], [2.012, 8.457, 24.705], [4.715, 0.486, 19.121], [9.284, 2.132, 20.233], [7.26, 0.82, 22.696], [0.265, 3.539, 22.882], [5.51, 8.461, 24.711], [2.016, 4.653, 23.171], [9.013, 6.016, 24.651], [5.515, 3.214, 24.697], [6.366, 2.909, 18.189], [10.172, 9.55, 15.502], [3.465, 6.135, 19.635], [0.164, 10.232, 14.126], [0.435, 5.516, 19.411], [9.044, 4.788, 21.097], [4.556, 1.922, 14.197], [2.651, 4.139, 18.272], [8.93, 8.308, 15.168], [8.665, 9.925, 21.124], [3.312, 7.792, 17.471], [4.972, 8.234, 16.96], [4.302, 4.39, 15.331], [2.785, 0.09, 14.633], [6.91, 0.624, 15.346], [5.727, 9.249, 18.218], [0.912, 7.834, 18.887], [0.83, 0.488, 18.486], [0.718, 4.189, 14.533], [7.389, 5.797, 17.504], [7.933, 2.479, 17.537], [6.94, 4.56, 16.148]]}, "structure_after_r2SCAN": {"cell_angstrom": [10.5, 10.5, 30.0], "elements": "O O Si O O O O O O Si Si O Si Si Si O O O Si O O O Si O O O Si Si O O Si O O O Si O Si O O Si O O O O O Si O Si O Si Si O O Si Si Si O O O O O Si O O O O Si Si O O O O Hf O O Hf Hf O O Hf O O O Hf O O O O O O O O O Hf O O O Hf Hf O O Hf O Hf O O Hf O Hf O Hf O O O Hf O Hf Hf O O O O O Hf Hf O Hf Hf Hf Hf O O O O O O Hf O O O O Hf O O V V O O O O O O O O O V Ba Ba Ba O O O Ba V O O", "tags": "0111101110000010111110111110000101101110001000100110001101101110110101012112212111112221121122221122211112222121211112222211211211111122112222221111111111111111111111", "positions_angstrom": [[4.499, 5.243, 8.113], [1.916, 2.631, 9.867], [7.895, 4.212, 14.815], [4.879, 9.052, 15.726], [5.367, 2.838, 11.832], [5.368, 9.921, 7.943], [8.944, 3.065, 15.056], [9.368, 0.686, 10.24], [10.138, 6.578, 10.434], [0.792, 3.009, 8.764], [7.914, 2.068, 6.489], [8.447, 5.785, 8.623], [2.76, 0.124, 5.749], [0.438, 2.083, 5.979], [8.719, 6.951, 9.71], [2.792, 8.955, 5.336], [1.868, 7.138, 11.846], [8.91, 8.552, 9.28], [0.327, 7.499, 11.586], [7.269, 7.629, 13.301], [0.214, 9.057, 11.119], [0.823, 3.657, 5.594], [4.893, 10.132, 10.78], [5.896, 0.704, 9.983], [8.163, 9.387, 11.629], [8.047, 2.896, 11.309], [1.619, 2.988, 11.424], [3.788, 9.513, 8.137], [1.086, 4.467, 8.045], [6.609, 2.054, 5.484], [2.963, 7.455, 6.166], [7.557, 6.95, 10.851], [4.731, 3.863, 5.859], [6.898, 3.882, 13.566], [4.578, 6.274, 9.342], [4.02, 1.155, 5.33], [2.729, 5.746, 11.908], [9.343, 0.12, 16.512], [5.636, 8.877, 11.517], [8.201, 5.135, 7.166], [9.337, 1.757, 5.736], [6.716, 5.608, 6.597], [0.152, 2.397, 11.861], [8.079, 3.522, 7.193], [2.84, 0.066, 7.368], [6.01, 0.874, 8.359], [3.691, 5.777, 10.56], [5.057, 2.26, 6.017], [9.622, 5.495, 6.395], [9.403, 2.222, 10.784], [6.897, 2.651, 12.455], [3.342, 8.028, 7.644], [1.396, 0.926, 5.289], [5.08, 5.308, 6.584], [4.292, 1.94, 12.645], [8.695, 7.156, 13.937], [7.493, 1.018, 7.68], [2.718, 2.414, 12.444], [8.666, 5.622, 14.429], [1.676, 6.366, 6.183], [5.541, 7.437, 9.246], [7.076, 8.202, 11.779], [9.869, 3.108, 9.51], [4.261, 6.503, 5.786], [3.679, 9.669, 9.772], [4.212, 0.421, 12.029], [0.707, 5.04, 6.533], [9.3, 9.601, 10.508], [0.707, 1.94, 7.561], [1.57, 4.588, 11.637], [5.08, 1.998, 7.63], [7.088, 1.22, 13.07], [8.922, 4.396, 23.265], [3.21, 0.152, 17.685], [5.829, 10.034, 20.864], [3.671, 1.809, 24.37], [7.171, 1.81, 24.372], [7.524, 4.429, 18.892], [5.42, 5.758, 24.746], [0.095, 6.913, 20.788], [3.342, 9.209, 19.899], [1.755, 5.517, 16.317], [1.81, 7.636, 21.498], [7.162, 8.585, 20.041], [0.167, 8.532, 22.989], [8.923, 2.954, 24.794], [3.67, 8.532, 22.986], [1.913, 3.873, 21.135], [8.611, 7.207, 20.752], [3.675, 5.81, 22.787], [5.116, 3.958, 18.306], [5.76, 7.352, 20.988], [7.165, 8.53, 22.988], [8.915, 9.644, 23.272], [7.169, 5.812, 22.787], [8.916, 0.51, 24.745], [8.809, 6.061, 17.164], [7.155, 5.595, 20.599], [5.418, 9.648, 23.275], [7.175, 3.281, 22.979], [1.92, 2.951, 24.788], [1.913, 9.202, 18.302], [2.047, 2.214, 16.064], [1.876, 5.898, 18.14], [3.429, 1.872, 19.661], [0.171, 5.812, 22.786], [5.423, 4.398, 23.264], [5.419, 0.513, 24.751], [0.167, 7.055, 24.375], [7.0, 6.83, 18.908], [3.669, 7.056, 24.375], [6.103, 1.973, 19.882], [8.915, 8.2, 24.8], [5.462, 4.487, 21.105], [9.352, 1.15, 18.293], [7.871, -0.09, 19.029], [3.74, 3.887, 20.069], [0.169, 1.808, 24.369], [1.918, 5.756, 24.742], [3.673, 3.28, 22.977], [1.919, 0.509, 24.742], [0.167, 0.561, 22.786], [9.981, 7.261, 12.957], [7.604, 0.91, 20.851], [7.165, 7.056, 24.376], [3.417, 5.448, 13.283], [0.024, 3.544, 20.383], [1.918, 9.643, 23.27], [2.048, 1.987, 17.948], [3.711, 7.452, 20.95], [5.814, 6.705, 16.694], [1.115, 9.012, 16.384], [5.4, 1.436, 17.521], [0.186, 2.768, 18.504], [3.676, 0.561, 22.788], [1.918, 8.199, 24.798], [4.633, 0.286, 19.234], [9.199, 1.923, 20.333], [7.166, 0.562, 22.789], [0.171, 3.281, 22.975], [5.416, 8.202, 24.804], [1.922, 4.395, 23.264], [8.919, 5.758, 24.744], [5.421, 2.956, 24.79], [6.282, 2.688, 18.286], [10.176, 9.452, 15.545], [3.376, 5.942, 19.735], [0.212, 10.19, 14.212], [0.344, 5.342, 19.558], [8.916, 4.527, 21.187], [4.513, 1.922, 14.23], [2.541, 3.954, 18.395], [8.992, 8.177, 15.18], [8.596, 9.699, 21.221], [3.242, 7.621, 17.562], [4.903, 8.077, 17.06], [4.276, 4.412, 15.386], [2.836, 0.023, 14.796], [6.909, 0.618, 15.348], [5.637, 9.033, 18.355], [0.825, 7.672, 19.007], [0.739, 0.307, 18.562], [0.689, 3.998, 14.604], [7.347, 5.626, 17.565], [7.837, 2.284, 17.573], [6.912, 4.488, 16.119]]}, "run_times": ["melt and quench of 2 cells with the learned potential PET-MAD, 64 runs (166 atoms): 2,913 to 5,235 s each on 4 vCPUs (AMD EPYC, Intel Xeon).", "r²SCAN relaxation, 128 runs (166 atoms): 122 to 1,188 s each on 16 vCPUs (AMD EPYC, Intel Xeon).", "HSE06 single point, 4 runs (166 atoms): 581 to 1,053 s each on 16 vCPUs (AMD EPYC)."]}